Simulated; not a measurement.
{"formula": "Li2Sn(OH)6", "space_group": "P2_1/c", "property": "quasiparticle band gap", "method": {"name": "G₀W₀ from r²SCAN, without phonons or spin–orbit coupling, but for the values that name the coupling", "program": "dft", "known_error": "In our tests on 11 crystals to which it gave over 7 eV, G₀W₀ from r²SCAN missed the measured band gap by 0.45 eV on average and by up to 0.9, and was too wide in all five oxides and too narrow in three of four fluorides."}, "notes": ["For the gap with spin–orbit coupling, each band edge is moved as the coupling moves it in r²SCAN.", "Excitons absorb light below this gap: by some tens of meV in a covalent semiconductor, by up to several tenths of an eV in an oxide, and by 1 to 4 eV where molecular ions or separate groups, such as NO₂⁻ or VO₄³⁻, hold them.", "The DFT code gives the quasiparticle levels, and our own scripts extrapolate them in plane waves and k-points and interpolate them onto a denser mesh of k-points.", "Coordinates of k are in the reciprocal axes of the conventional cell."], "caution": "Some of these results are doubtful; see the notes after them.", "values": {"band_gap_eV": 7.42, "gap_type": "direct, or nearly so", "valence_top_at": "Γ", "conduction_bottom_at": "Γ", "least_direct_gap_eV": 7.42, "numerical_error_eV": 0.08, "quasiparticle_weight_at_valence_top": 0.79, "quasiparticle_weight_at_conduction_bottom": 0.86, "gap_between_the_same_states_in_r²SCAN_eV": 4.71, "gap_between_the_same_states_with_bare_exchange_eV": 14.5, "band_gap_with_spin_orbit_eV": 7.43, "least_direct_gap_with_spin_orbit_eV": 7.43}, "structure": {"cell": {"a": 5.147, "b": 5.412, "c": 9.969, "beta": 113.88}, "sites": [["Li", "4e", 0.4434, 0.2438, 0.8447], ["Sn", "2a", 0, 0, 0], ["O", "4e", 0.0884, 0.2409, 0.8649], ["O", "4e", 0.2393, 0.7288, 0.9532], ["O", "4e", 0.387, 0.0911, 0.1645], ["H", "4e", 0.0565, 0.7425, 0.7349], ["H", "4e", 0.1575, 0.5627, 0.9314], ["H", "4e", 0.5003, 0.18, 0.1213]], "relaxed_in": "r²SCAN", "starting_structure": "a measured one from the Crystallography Open Database"}, "ground_state": {"method": "r²SCAN", "program": "dft", "energy_above_hull_meV_per_atom": 0, "band_gap_eV": 4.71, "band_gap_with_spin_orbit_eV": 4.71, "magnetic_order": "none"}, "notes_on_the_results": {"notes": ["Other k-points, in another valley or along a flat band, lie so near an edge in energy that whether the gap is direct is too close to tell. Taken at face value, the valence band is 0.02 eV lower at a point near k = (0, 0.25, 0) than at Γ.", "On 32 k-points, with the screening and the empty bands cut off at 100 eV, G₀W₀'s gap is an unconverged 6.96 eV. Extrapolating the mesh, from 12 and 32 points, changes that by −0.01 eV. Extrapolating the basis, by runs with harder PAW files and cutoffs of up to 260 eV on a coarser mesh, and by a remainder that is fitted to higher cutoffs in small cells, changes it by +0.48 eV. The numerical error is about ±0.08 eV, mostly from the basis.", "Spin–orbit coupling changes r²SCAN's gap by under 0.02 eV."]}, "run_times": {"this_property": ["G₀W₀@r²SCAN quasiparticle energies with their ground state, 4 runs (30 atoms): from 17 s (4 k-points, 639 bands, 100 eV screening cutoff) to 1.8 min (4 k-points, 1,292 bands, 165 eV screening cutoff) on 4 vCPUs (Intel Xeon), summing to 3.7 min.", "G₀W₀@r²SCAN quasiparticle energies with their ground state, 2 runs (30 atoms): 28 s (32 k-points, 639 bands, 100 eV screening cutoff) and 44 s (4 k-points, 2,487 bands, 260 eV screening cutoff) on 16 vCPUs (AMD EPYC).", "r²SCAN single point with band energies (30 atoms, 36 k-points, bands at 10 k-points): 11 s on 4 vCPUs (Intel Xeon).", "r²SCAN+SOC single point with band energies (30 atoms, 36 k-points, with a search for the band edges over many further k-points): 15 s on 16 vCPUs (Intel Xeon).", "Together these used 39 vCPU-minutes."]}}